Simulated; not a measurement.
{"series": "XPS shifts: added H atoms in amorphous In–Ga–Zn oxides with In:Ga = 1:3", "what_changes": "Zn's share of the cations, and the rate of cooling where the members' names differ in it", "about": "These values are gathered from the members' own records, and the series may have further members that aren't given here. A pair of members is compared in the methods that have both. The methods disagree on it if two put it in opposite orders, each by more than any stated margin, and it's otherwise too close to tell if one is within that margin. Signs are counted likewise. A percentage is null where the mean size is within the margin. Agreement between methods doesn't show that they're right.", "quantities": [{"quantity": "the mean over a film of the Ga 2p shift of a metal with a share of the trapped electrons at charge −1 (with two electrons trapped on metals), with the hole, in eV", "methods_and_checks": ["Plane-wave PAW DFT in VASP 6.6.1, with the potentials In_d, Ga_d_GW, Zn, O and H, at 450 eV, in a periodic amorphous cell of about 72 metal atoms, made self-consistent at the one k-point (¼, ¼, ¼). Each run begins with a rough one in PBEsol, which in a charged cell gives a BRMIX warning, as it starts from neutral atoms. Every run is a single point at a structure that r²SCAN relaxed in our DFT code, in a cell that a learned potential had quenched. A defect's structure is a minimum from a search about one site. It needn't be the lowest there, nor its charge the stable one. The cell has one defect for about 100 O, and a uniform background cancels any charge. Its O are matched to the perfect film's by the least movement, which also names any vacant site, and a distance from the defect is from the nearest of that site and its H. r²SCAN and LAK are meta-GGAs, and HSE06 is a screened hybrid. A shift is a core electron's binding energy, as XPS sees it, less its element's mean in the perfect cell. An initial-state shift has no hole, and is that of the depth of r²SCAN's 1s level, for the metals too. A shift with the hole comes from the cost in total energy of taking an electron from one atom's O 1s, In 3d, Ga 2p or Zn 2p shell and out of the cell, while the valence electrons relax, without spin, and the atoms and the other core electrons are held. That cost less the 1s level's depth is set against its mean over eight O, or two atoms of that metal, drawn at random from the perfect cell, and the difference is added to the initial-state shift. A defect's cell is aligned with the perfect one on the levels of the half of the atoms that lie furthest from the defect. The atoms described are any hydroxyl's O, the nearest metal to any H on metal and, where electrons are trapped, the nearby metal or pair of metals whose spheres gain most s electrons in r²SCAN. Beside an H, those must also match the metals that hold the electrons in our DFT code. If that leaves no O or no metal, the most changed one is added, which is that within 4 Å whose 1s level the defect moves most, up or down. In, Ga and Zn count as bonded to O within 2.65, 2.35 and 2.5 Å, and to H within 2.45, 2.2 and 2.25, and H to O within 1.3. An initial-state shift can have the wrong sign beside a defect: in our first 450 or so defects, r²SCAN's hole added 0.4 to 1.0 eV at a hydroxyl, and took 0.3 to 1.0 eV from a metal with trapped electrons, 0.2 ± 0.1 from a hydride's metal and 0.1 ± 0.2 from an O beside a vacancy. Beside a charged defect that was alone, with no free carriers, the shifts would be roughly 0.2 eV higher for each positive charge and lower for each negative one, which can be 100% of them, and that isn't added. The few drawn atoms leave the zero of the shifts with a hole unsure by about 0.04 eV, or 8% of a shift of 0.5 eV. In five defects' cells, a cutoff of 600 eV or four k-points moved r²SCAN's shifts by at most 0.01 eV, or 2% of their mean size. Between gases, such shifts were within about 5% of those of PySCF with all electrons, though each metal had only two or three gases. No larger cell was tried, and no second code has repeated a film. Against hydroxyls' measured O 1s shifts in eight crystalline hydroxides and oxyhydroxides, r²SCAN's were 14% (0.16 eV) off on average, mostly too small, which passes our bar of 25%. LAK's and HSE06's were 12% off. In amorphous InGaZnO₄, ZnGa₂O₄ and ZnAl₂O₄, seven separations of O 1s from a metal's line, less the same in that metal's own oxide, were 92% (0.23 eV) off in r²SCAN, which misses that bar, though the sources themselves scatter by 0.1 to 0.3 eV. The shifts of metal–metal bonds in GaSe and InSe had the right sign and were 33% too small, but are too few for a test. No shift at a vacancy or a hydride was checked. Sites with no such form, which can be most of them, give no value. Two sites that lead to one form count once, and a quantity is over those that have it in all its methods. The methods share their atoms, so they can agree on a difference that is only the sample's scatter."], "members": [{"member": "In:Ga:Zn = 1:3:2, cooled at 10 K/ps", "note": "Over 20 values, with a standard error of about 0.06. In 20, the form is of a sort that in HSE06 is almost never as stable as charge +1, except in Ga-rich films with no In. In 10, the form leaves a lasting rearrangement of the film. In 6, the form lies over another that a wider search found at its site.", "r²SCAN": -0.45, "LAK": -0.47, "HSE06": -0.49}, {"member": "In:Ga:Zn = 1:3:6, cooled at 10 K/ps", "note": "Over 11 values, with a standard error of about 0.06. In 2, the form lies over another that a wider search found at its site. In 11, the form is of a sort that in HSE06 is almost never as stable as charge +1, except in Ga-rich films with no In. In 3, the form leaves a lasting rearrangement of the film. In 1, the form is shallow in r²SCAN, and may ionise in a larger cell.", "r²SCAN": -0.5, "LAK": -0.53, "HSE06": -0.57}], "agreement": {"margin": 0.09, "all methods": {"on_each_member's_sign": {"agree": 2, "disagree": 0}, "on_each_pair's_order": {"agree": 0, "disagree": 0, "too_close_to_tell": 1}}, "LAK against r²SCAN": {"on_each_member's_sign": {"agree": 2, "disagree": 0}, "on_each_pair's_order": {"agree": 0, "disagree": 0, "too_close_to_tell": 1}, "mean_difference": -0.025, "mean_absolute_difference_as_percent_of_the_mean_size": 5.3, "mean_absolute_difference_in_changes_between_members_as_percent_of_their_mean_size": null}, "HSE06 against r²SCAN": {"on_each_member's_sign": {"agree": 2, "disagree": 0}, "on_each_pair's_order": {"agree": 0, "disagree": 0, "too_close_to_tell": 1}, "mean_difference": -0.055, "mean_absolute_difference_as_percent_of_the_mean_size": 11.6, "mean_absolute_difference_in_changes_between_members_as_percent_of_their_mean_size": null}}}, {"quantity": "the mean over a film of the Ga 2p shift of the most changed metal within 4 Å at charge +1, with the hole, in eV", "methods_and_checks": ["Plane-wave PAW DFT in VASP 6.6.1, with the potentials In_d, Ga_d_GW, Zn, O and H, at 450 eV, in a periodic amorphous cell of about 72 metal atoms, made self-consistent at the one k-point (¼, ¼, ¼). Each run begins with a rough one in PBEsol, which in a charged cell gives a BRMIX warning, as it starts from neutral atoms. Every run is a single point at a structure that r²SCAN relaxed in our DFT code, in a cell that a learned potential had quenched. A defect's structure is a minimum from a search about one site. It needn't be the lowest there, nor its charge the stable one. The cell has one defect for about 100 O, and a uniform background cancels any charge. Its O are matched to the perfect film's by the least movement, which also names any vacant site, and a distance from the defect is from the nearest of that site and its H. r²SCAN and LAK are meta-GGAs, and HSE06 is a screened hybrid. A shift is a core electron's binding energy, as XPS sees it, less its element's mean in the perfect cell. An initial-state shift has no hole, and is that of the depth of r²SCAN's 1s level, for the metals too. A shift with the hole comes from the cost in total energy of taking an electron from one atom's O 1s, In 3d, Ga 2p or Zn 2p shell and out of the cell, while the valence electrons relax, without spin, and the atoms and the other core electrons are held. That cost less the 1s level's depth is set against its mean over eight O, or two atoms of that metal, drawn at random from the perfect cell, and the difference is added to the initial-state shift. A defect's cell is aligned with the perfect one on the levels of the half of the atoms that lie furthest from the defect. The atoms described are any hydroxyl's O, the nearest metal to any H on metal and, where electrons are trapped, the nearby metal or pair of metals whose spheres gain most s electrons in r²SCAN. Beside an H, those must also match the metals that hold the electrons in our DFT code. If that leaves no O or no metal, the most changed one is added, which is that within 4 Å whose 1s level the defect moves most, up or down. In, Ga and Zn count as bonded to O within 2.65, 2.35 and 2.5 Å, and to H within 2.45, 2.2 and 2.25, and H to O within 1.3. An initial-state shift can have the wrong sign beside a defect: in our first 450 or so defects, r²SCAN's hole added 0.4 to 1.0 eV at a hydroxyl, and took 0.3 to 1.0 eV from a metal with trapped electrons, 0.2 ± 0.1 from a hydride's metal and 0.1 ± 0.2 from an O beside a vacancy. Beside a charged defect that was alone, with no free carriers, the shifts would be roughly 0.2 eV higher for each positive charge and lower for each negative one, which can be 100% of them, and that isn't added. The few drawn atoms leave the zero of the shifts with a hole unsure by about 0.04 eV, or 8% of a shift of 0.5 eV. In five defects' cells, a cutoff of 600 eV or four k-points moved r²SCAN's shifts by at most 0.01 eV, or 2% of their mean size. Between gases, such shifts were within about 5% of those of PySCF with all electrons, though each metal had only two or three gases. No larger cell was tried, and no second code has repeated a film. Against hydroxyls' measured O 1s shifts in eight crystalline hydroxides and oxyhydroxides, r²SCAN's were 14% (0.16 eV) off on average, mostly too small, which passes our bar of 25%. LAK's and HSE06's were 12% off. In amorphous InGaZnO₄, ZnGa₂O₄ and ZnAl₂O₄, seven separations of O 1s from a metal's line, less the same in that metal's own oxide, were 92% (0.23 eV) off in r²SCAN, which misses that bar, though the sources themselves scatter by 0.1 to 0.3 eV. The shifts of metal–metal bonds in GaSe and InSe had the right sign and were 33% too small, but are too few for a test. No shift at a vacancy or a hydride was checked. Sites with no such form, which can be most of them, give no value. Two sites that lead to one form count once, and a quantity is over those that have it in all its methods. The methods share their atoms, so they can agree on a difference that is only the sample's scatter."], "members": [{"member": "In:Ga:Zn = 1:3:2, cooled at 10 K/ps", "note": "Over 15 values, with a standard error of about 0.06. In 3, the form lies over another that a wider search found at its site. In 2, the form leaves a lasting rearrangement of the film.", "r²SCAN": 0.38, "LAK": 0.39, "HSE06": 0.41}, {"member": "In:Ga:Zn = 1:3:6, cooled at 10 K/ps", "note": "Over 6 values, with a standard error of about 0.08. In 1, the form leaves a lasting rearrangement of the film. In 1, the form lies over another that a wider search found at its site.", "LAK": 0.22}]}, {"quantity": "the mean over a film of the Ga 2p shift of the nearest metal to an H on metal at charge −1, with the hole, in eV", "methods_and_checks": ["Plane-wave PAW DFT in VASP 6.6.1, with the potentials In_d, Ga_d_GW, Zn, O and H, at 450 eV, in a periodic amorphous cell of about 72 metal atoms, made self-consistent at the one k-point (¼, ¼, ¼). Each run begins with a rough one in PBEsol, which in a charged cell gives a BRMIX warning, as it starts from neutral atoms. Every run is a single point at a structure that r²SCAN relaxed in our DFT code, in a cell that a learned potential had quenched. A defect's structure is a minimum from a search about one site. It needn't be the lowest there, nor its charge the stable one. The cell has one defect for about 100 O, and a uniform background cancels any charge. Its O are matched to the perfect film's by the least movement, which also names any vacant site, and a distance from the defect is from the nearest of that site and its H. r²SCAN and LAK are meta-GGAs, and HSE06 is a screened hybrid. A shift is a core electron's binding energy, as XPS sees it, less its element's mean in the perfect cell. An initial-state shift has no hole, and is that of the depth of r²SCAN's 1s level, for the metals too. A shift with the hole comes from the cost in total energy of taking an electron from one atom's O 1s, In 3d, Ga 2p or Zn 2p shell and out of the cell, while the valence electrons relax, without spin, and the atoms and the other core electrons are held. That cost less the 1s level's depth is set against its mean over eight O, or two atoms of that metal, drawn at random from the perfect cell, and the difference is added to the initial-state shift. A defect's cell is aligned with the perfect one on the levels of the half of the atoms that lie furthest from the defect. The atoms described are any hydroxyl's O, the nearest metal to any H on metal and, where electrons are trapped, the nearby metal or pair of metals whose spheres gain most s electrons in r²SCAN. Beside an H, those must also match the metals that hold the electrons in our DFT code. If that leaves no O or no metal, the most changed one is added, which is that within 4 Å whose 1s level the defect moves most, up or down. In, Ga and Zn count as bonded to O within 2.65, 2.35 and 2.5 Å, and to H within 2.45, 2.2 and 2.25, and H to O within 1.3. An initial-state shift can have the wrong sign beside a defect: in our first 450 or so defects, r²SCAN's hole added 0.4 to 1.0 eV at a hydroxyl, and took 0.3 to 1.0 eV from a metal with trapped electrons, 0.2 ± 0.1 from a hydride's metal and 0.1 ± 0.2 from an O beside a vacancy. Beside a charged defect that was alone, with no free carriers, the shifts would be roughly 0.2 eV higher for each positive charge and lower for each negative one, which can be 100% of them, and that isn't added. The few drawn atoms leave the zero of the shifts with a hole unsure by about 0.04 eV, or 8% of a shift of 0.5 eV. In five defects' cells, a cutoff of 600 eV or four k-points moved r²SCAN's shifts by at most 0.01 eV, or 2% of their mean size. Between gases, such shifts were within about 5% of those of PySCF with all electrons, though each metal had only two or three gases. No larger cell was tried, and no second code has repeated a film. Against hydroxyls' measured O 1s shifts in eight crystalline hydroxides and oxyhydroxides, r²SCAN's were 14% (0.16 eV) off on average, mostly too small, which passes our bar of 25%. LAK's and HSE06's were 12% off. In amorphous InGaZnO₄, ZnGa₂O₄ and ZnAl₂O₄, seven separations of O 1s from a metal's line, less the same in that metal's own oxide, were 92% (0.23 eV) off in r²SCAN, which misses that bar, though the sources themselves scatter by 0.1 to 0.3 eV. The shifts of metal–metal bonds in GaSe and InSe had the right sign and were 33% too small, but are too few for a test. No shift at a vacancy or a hydride was checked. Sites with no such form, which can be most of them, give no value. Two sites that lead to one form count once, and a quantity is over those that have it in all its methods. The methods share their atoms, so they can agree on a difference that is only the sample's scatter."], "members": [{"member": "In:Ga:Zn = 1:3:2, cooled at 10 K/ps", "note": "Over 12 values, with a standard error of about 0.07. In 12, the form is of a sort that usually isn't the lowest at this charge. In 1, the form lies over another that a wider search found at its site. In 3, the form leaves a lasting rearrangement of the film.", "HSE06": -0.3}, {"member": "In:Ga:Zn = 1:3:6, cooled at 10 K/ps", "note": "Over 8 values, with a standard error of about 0.09. In 8, the form is of a sort that usually isn't the lowest at this charge. In 1, the form leaves a lasting rearrangement of the film."}]}, {"quantity": "the mean over a film of the In 3d shift of a metal with a share of the trapped electrons at charge −1 (with two electrons trapped on metals), with the hole, in eV", "methods_and_checks": ["Plane-wave PAW DFT in VASP 6.6.1, with the potentials In_d, Ga_d_GW, Zn, O and H, at 450 eV, in a periodic amorphous cell of about 72 metal atoms, made self-consistent at the one k-point (¼, ¼, ¼). Each run begins with a rough one in PBEsol, which in a charged cell gives a BRMIX warning, as it starts from neutral atoms. Every run is a single point at a structure that r²SCAN relaxed in our DFT code, in a cell that a learned potential had quenched. A defect's structure is a minimum from a search about one site. It needn't be the lowest there, nor its charge the stable one. The cell has one defect for about 100 O, and a uniform background cancels any charge. Its O are matched to the perfect film's by the least movement, which also names any vacant site, and a distance from the defect is from the nearest of that site and its H. r²SCAN and LAK are meta-GGAs, and HSE06 is a screened hybrid. A shift is a core electron's binding energy, as XPS sees it, less its element's mean in the perfect cell. An initial-state shift has no hole, and is that of the depth of r²SCAN's 1s level, for the metals too. A shift with the hole comes from the cost in total energy of taking an electron from one atom's O 1s, In 3d, Ga 2p or Zn 2p shell and out of the cell, while the valence electrons relax, without spin, and the atoms and the other core electrons are held. That cost less the 1s level's depth is set against its mean over eight O, or two atoms of that metal, drawn at random from the perfect cell, and the difference is added to the initial-state shift. A defect's cell is aligned with the perfect one on the levels of the half of the atoms that lie furthest from the defect. The atoms described are any hydroxyl's O, the nearest metal to any H on metal and, where electrons are trapped, the nearby metal or pair of metals whose spheres gain most s electrons in r²SCAN. Beside an H, those must also match the metals that hold the electrons in our DFT code. If that leaves no O or no metal, the most changed one is added, which is that within 4 Å whose 1s level the defect moves most, up or down. In, Ga and Zn count as bonded to O within 2.65, 2.35 and 2.5 Å, and to H within 2.45, 2.2 and 2.25, and H to O within 1.3. An initial-state shift can have the wrong sign beside a defect: in our first 450 or so defects, r²SCAN's hole added 0.4 to 1.0 eV at a hydroxyl, and took 0.3 to 1.0 eV from a metal with trapped electrons, 0.2 ± 0.1 from a hydride's metal and 0.1 ± 0.2 from an O beside a vacancy. Beside a charged defect that was alone, with no free carriers, the shifts would be roughly 0.2 eV higher for each positive charge and lower for each negative one, which can be 100% of them, and that isn't added. The few drawn atoms leave the zero of the shifts with a hole unsure by about 0.04 eV, or 8% of a shift of 0.5 eV. In five defects' cells, a cutoff of 600 eV or four k-points moved r²SCAN's shifts by at most 0.01 eV, or 2% of their mean size. Between gases, such shifts were within about 5% of those of PySCF with all electrons, though each metal had only two or three gases. No larger cell was tried, and no second code has repeated a film. Against hydroxyls' measured O 1s shifts in eight crystalline hydroxides and oxyhydroxides, r²SCAN's were 14% (0.16 eV) off on average, mostly too small, which passes our bar of 25%. LAK's and HSE06's were 12% off. In amorphous InGaZnO₄, ZnGa₂O₄ and ZnAl₂O₄, seven separations of O 1s from a metal's line, less the same in that metal's own oxide, were 92% (0.23 eV) off in r²SCAN, which misses that bar, though the sources themselves scatter by 0.1 to 0.3 eV. The shifts of metal–metal bonds in GaSe and InSe had the right sign and were 33% too small, but are too few for a test. No shift at a vacancy or a hydride was checked. Sites with no such form, which can be most of them, give no value. Two sites that lead to one form count once, and a quantity is over those that have it in all its methods. The methods share their atoms, so they can agree on a difference that is only the sample's scatter."], "members": [{"member": "In:Ga:Zn = 1:3:2, cooled at 10 K/ps", "note": "Over 27 values, with a standard error of about 0.06. In 9, the form leaves a lasting rearrangement of the film. In 27, the form is of a sort that in HSE06 is almost never as stable as charge +1, except in Ga-rich films with no In. In 5, the form is shallow in r²SCAN, and may ionise in a larger cell. In 6, the form lies over another that a wider search found at its site.", "r²SCAN": -0.44, "LAK": -0.43, "HSE06": -0.51}, {"member": "In:Ga:Zn = 1:3:6, cooled at 10 K/ps", "note": "Over 17 values, with a standard error of about 0.07. In 17, the form is of a sort that in HSE06 is almost never as stable as charge +1, except in Ga-rich films with no In. In 2, the form lies over another that a wider search found at its site. In 9, the form leaves a lasting rearrangement of the film. In 3, the form is shallow in r²SCAN, and may ionise in a larger cell.", "r²SCAN": -0.41, "LAK": -0.42, "HSE06": -0.48}], "agreement": {"margin": 0.1, "all methods": {"on_each_member's_sign": {"agree": 2, "disagree": 0}, "on_each_pair's_order": {"agree": 0, "disagree": 0, "too_close_to_tell": 1}}, "LAK against r²SCAN": {"on_each_member's_sign": {"agree": 2, "disagree": 0}, "on_each_pair's_order": {"agree": 0, "disagree": 0, "too_close_to_tell": 1}, "mean_difference": 0.0, "mean_absolute_difference_as_percent_of_the_mean_size": 2.4, "mean_absolute_difference_in_changes_between_members_as_percent_of_their_mean_size": null}, "HSE06 against r²SCAN": {"on_each_member's_sign": {"agree": 2, "disagree": 0}, "on_each_pair's_order": {"agree": 0, "disagree": 0, "too_close_to_tell": 1}, "mean_difference": -0.07, "mean_absolute_difference_as_percent_of_the_mean_size": 16.5, "mean_absolute_difference_in_changes_between_members_as_percent_of_their_mean_size": null}}}, {"quantity": "the mean over a film of the O 1s shift of a hydroxyl's O at charge +1, with the hole, in eV", "methods_and_checks": ["Plane-wave PAW DFT in VASP 6.6.1, with the potentials In_d, Ga_d_GW, Zn, O and H, at 450 eV, in a periodic amorphous cell of about 72 metal atoms, made self-consistent at the one k-point (¼, ¼, ¼). Each run begins with a rough one in PBEsol, which in a charged cell gives a BRMIX warning, as it starts from neutral atoms. Every run is a single point at a structure that r²SCAN relaxed in our DFT code, in a cell that a learned potential had quenched. A defect's structure is a minimum from a search about one site. It needn't be the lowest there, nor its charge the stable one. The cell has one defect for about 100 O, and a uniform background cancels any charge. Its O are matched to the perfect film's by the least movement, which also names any vacant site, and a distance from the defect is from the nearest of that site and its H. r²SCAN and LAK are meta-GGAs, and HSE06 is a screened hybrid. A shift is a core electron's binding energy, as XPS sees it, less its element's mean in the perfect cell. An initial-state shift has no hole, and is that of the depth of r²SCAN's 1s level, for the metals too. A shift with the hole comes from the cost in total energy of taking an electron from one atom's O 1s, In 3d, Ga 2p or Zn 2p shell and out of the cell, while the valence electrons relax, without spin, and the atoms and the other core electrons are held. That cost less the 1s level's depth is set against its mean over eight O, or two atoms of that metal, drawn at random from the perfect cell, and the difference is added to the initial-state shift. A defect's cell is aligned with the perfect one on the levels of the half of the atoms that lie furthest from the defect. The atoms described are any hydroxyl's O, the nearest metal to any H on metal and, where electrons are trapped, the nearby metal or pair of metals whose spheres gain most s electrons in r²SCAN. Beside an H, those must also match the metals that hold the electrons in our DFT code. If that leaves no O or no metal, the most changed one is added, which is that within 4 Å whose 1s level the defect moves most, up or down. In, Ga and Zn count as bonded to O within 2.65, 2.35 and 2.5 Å, and to H within 2.45, 2.2 and 2.25, and H to O within 1.3. An initial-state shift can have the wrong sign beside a defect: in our first 450 or so defects, r²SCAN's hole added 0.4 to 1.0 eV at a hydroxyl, and took 0.3 to 1.0 eV from a metal with trapped electrons, 0.2 ± 0.1 from a hydride's metal and 0.1 ± 0.2 from an O beside a vacancy. Beside a charged defect that was alone, with no free carriers, the shifts would be roughly 0.2 eV higher for each positive charge and lower for each negative one, which can be 100% of them, and that isn't added. The few drawn atoms leave the zero of the shifts with a hole unsure by about 0.04 eV, or 8% of a shift of 0.5 eV. In five defects' cells, a cutoff of 600 eV or four k-points moved r²SCAN's shifts by at most 0.01 eV, or 2% of their mean size. Between gases, such shifts were within about 5% of those of PySCF with all electrons, though each metal had only two or three gases. No larger cell was tried, and no second code has repeated a film. Against hydroxyls' measured O 1s shifts in eight crystalline hydroxides and oxyhydroxides, r²SCAN's were 14% (0.16 eV) off on average, mostly too small, which passes our bar of 25%. LAK's and HSE06's were 12% off. In amorphous InGaZnO₄, ZnGa₂O₄ and ZnAl₂O₄, seven separations of O 1s from a metal's line, less the same in that metal's own oxide, were 92% (0.23 eV) off in r²SCAN, which misses that bar, though the sources themselves scatter by 0.1 to 0.3 eV. The shifts of metal–metal bonds in GaSe and InSe had the right sign and were 33% too small, but are too few for a test. No shift at a vacancy or a hydride was checked. Sites with no such form, which can be most of them, give no value. Two sites that lead to one form count once, and a quantity is over those that have it in all its methods. The methods share their atoms, so they can agree on a difference that is only the sample's scatter."], "members": [{"member": "In:Ga:Zn = 1:3:2, cooled at 10 K/ps", "note": "Over 35 values, with a standard error of about 0.07. In 4, the form lies over another that a wider search found at its site. In 4, the form leaves a lasting rearrangement of the film.", "r²SCAN": 1.43, "LAK": 1.56, "HSE06": 1.45}, {"member": "In:Ga:Zn = 1:3:6, cooled at 10 K/ps", "note": "Over 31 values, with a standard error of about 0.08. In 9, the form leaves a lasting rearrangement of the film. In 1, the form relaxes to another structure in HSE06. In 1, the form lies over another that a wider search found at its site.", "r²SCAN": 1.44, "LAK": 1.57, "HSE06": 1.47}], "agreement": {"margin": 0.12, "all methods": {"on_each_member's_sign": {"agree": 2, "disagree": 0}, "on_each_pair's_order": {"agree": 0, "disagree": 0, "too_close_to_tell": 1}}, "LAK against r²SCAN": {"on_each_member's_sign": {"agree": 2, "disagree": 0}, "on_each_pair's_order": {"agree": 0, "disagree": 0, "too_close_to_tell": 1}, "mean_difference": 0.13, "mean_absolute_difference_as_percent_of_the_mean_size": 9.1, "mean_absolute_difference_in_changes_between_members_as_percent_of_their_mean_size": null}, "HSE06 against r²SCAN": {"on_each_member's_sign": {"agree": 2, "disagree": 0}, "on_each_pair's_order": {"agree": 0, "disagree": 0, "too_close_to_tell": 1}, "mean_difference": 0.025, "mean_absolute_difference_as_percent_of_the_mean_size": 1.7, "mean_absolute_difference_in_changes_between_members_as_percent_of_their_mean_size": null}}}, {"quantity": "the mean over a film of the O 1s shift of a hydroxyl's O at charge −1 (with two electrons trapped on metals), with the hole, in eV", "methods_and_checks": ["Plane-wave PAW DFT in VASP 6.6.1, with the potentials In_d, Ga_d_GW, Zn, O and H, at 450 eV, in a periodic amorphous cell of about 72 metal atoms, made self-consistent at the one k-point (¼, ¼, ¼). Each run begins with a rough one in PBEsol, which in a charged cell gives a BRMIX warning, as it starts from neutral atoms. Every run is a single point at a structure that r²SCAN relaxed in our DFT code, in a cell that a learned potential had quenched. A defect's structure is a minimum from a search about one site. It needn't be the lowest there, nor its charge the stable one. The cell has one defect for about 100 O, and a uniform background cancels any charge. Its O are matched to the perfect film's by the least movement, which also names any vacant site, and a distance from the defect is from the nearest of that site and its H. r²SCAN and LAK are meta-GGAs, and HSE06 is a screened hybrid. A shift is a core electron's binding energy, as XPS sees it, less its element's mean in the perfect cell. An initial-state shift has no hole, and is that of the depth of r²SCAN's 1s level, for the metals too. A shift with the hole comes from the cost in total energy of taking an electron from one atom's O 1s, In 3d, Ga 2p or Zn 2p shell and out of the cell, while the valence electrons relax, without spin, and the atoms and the other core electrons are held. That cost less the 1s level's depth is set against its mean over eight O, or two atoms of that metal, drawn at random from the perfect cell, and the difference is added to the initial-state shift. A defect's cell is aligned with the perfect one on the levels of the half of the atoms that lie furthest from the defect. The atoms described are any hydroxyl's O, the nearest metal to any H on metal and, where electrons are trapped, the nearby metal or pair of metals whose spheres gain most s electrons in r²SCAN. Beside an H, those must also match the metals that hold the electrons in our DFT code. If that leaves no O or no metal, the most changed one is added, which is that within 4 Å whose 1s level the defect moves most, up or down. In, Ga and Zn count as bonded to O within 2.65, 2.35 and 2.5 Å, and to H within 2.45, 2.2 and 2.25, and H to O within 1.3. An initial-state shift can have the wrong sign beside a defect: in our first 450 or so defects, r²SCAN's hole added 0.4 to 1.0 eV at a hydroxyl, and took 0.3 to 1.0 eV from a metal with trapped electrons, 0.2 ± 0.1 from a hydride's metal and 0.1 ± 0.2 from an O beside a vacancy. Beside a charged defect that was alone, with no free carriers, the shifts would be roughly 0.2 eV higher for each positive charge and lower for each negative one, which can be 100% of them, and that isn't added. The few drawn atoms leave the zero of the shifts with a hole unsure by about 0.04 eV, or 8% of a shift of 0.5 eV. In five defects' cells, a cutoff of 600 eV or four k-points moved r²SCAN's shifts by at most 0.01 eV, or 2% of their mean size. Between gases, such shifts were within about 5% of those of PySCF with all electrons, though each metal had only two or three gases. No larger cell was tried, and no second code has repeated a film. Against hydroxyls' measured O 1s shifts in eight crystalline hydroxides and oxyhydroxides, r²SCAN's were 14% (0.16 eV) off on average, mostly too small, which passes our bar of 25%. LAK's and HSE06's were 12% off. In amorphous InGaZnO₄, ZnGa₂O₄ and ZnAl₂O₄, seven separations of O 1s from a metal's line, less the same in that metal's own oxide, were 92% (0.23 eV) off in r²SCAN, which misses that bar, though the sources themselves scatter by 0.1 to 0.3 eV. The shifts of metal–metal bonds in GaSe and InSe had the right sign and were 33% too small, but are too few for a test. No shift at a vacancy or a hydride was checked. Sites with no such form, which can be most of them, give no value. Two sites that lead to one form count once, and a quantity is over those that have it in all its methods. The methods share their atoms, so they can agree on a difference that is only the sample's scatter."], "members": [{"member": "In:Ga:Zn = 1:3:2, cooled at 10 K/ps", "note": "Over 33 values, with a standard error of about 0.09. In 33, the form is of a sort that in HSE06 is almost never as stable as charge +1, except in Ga-rich films with no In. In 13, the form leaves a lasting rearrangement of the film. In 5, the form is shallow in r²SCAN, and may ionise in a larger cell. In 8, the form lies over another that a wider search found at its site.", "r²SCAN": 0.87, "LAK": 0.99, "HSE06": 0.86}, {"member": "In:Ga:Zn = 1:3:6, cooled at 10 K/ps", "note": "Over 32 values, with a standard error of about 0.10. In 32, the form is of a sort that in HSE06 is almost never as stable as charge +1, except in Ga-rich films with no In. In 4, the form lies over another that a wider search found at its site. In 9, the form is shallow in r²SCAN, and may ionise in a larger cell. In 15, the form leaves a lasting rearrangement of the film.", "r²SCAN": 0.88, "LAK": 1.0, "HSE06": 0.87}], "agreement": {"margin": 0.15, "all methods": {"on_each_member's_sign": {"agree": 2, "disagree": 0}, "on_each_pair's_order": {"agree": 0, "disagree": 0, "too_close_to_tell": 1}}, "LAK against r²SCAN": {"on_each_member's_sign": {"agree": 2, "disagree": 0}, "on_each_pair's_order": {"agree": 0, "disagree": 0, "too_close_to_tell": 1}, "mean_difference": 0.12, "mean_absolute_difference_as_percent_of_the_mean_size": 13.7, "mean_absolute_difference_in_changes_between_members_as_percent_of_their_mean_size": null}, "HSE06 against r²SCAN": {"on_each_member's_sign": {"agree": 2, "disagree": 0}, "on_each_pair's_order": {"agree": 0, "disagree": 0, "too_close_to_tell": 1}, "mean_difference": -0.01, "mean_absolute_difference_as_percent_of_the_mean_size": 1.1, "mean_absolute_difference_in_changes_between_members_as_percent_of_their_mean_size": null}}}, {"quantity": "the mean over a film of the O 1s shift of the most changed O within 4 Å at charge −1, with the hole, in eV", "methods_and_checks": ["Plane-wave PAW DFT in VASP 6.6.1, with the potentials In_d, Ga_d_GW, Zn, O and H, at 450 eV, in a periodic amorphous cell of about 72 metal atoms, made self-consistent at the one k-point (¼, ¼, ¼). Each run begins with a rough one in PBEsol, which in a charged cell gives a BRMIX warning, as it starts from neutral atoms. Every run is a single point at a structure that r²SCAN relaxed in our DFT code, in a cell that a learned potential had quenched. A defect's structure is a minimum from a search about one site. It needn't be the lowest there, nor its charge the stable one. The cell has one defect for about 100 O, and a uniform background cancels any charge. Its O are matched to the perfect film's by the least movement, which also names any vacant site, and a distance from the defect is from the nearest of that site and its H. r²SCAN and LAK are meta-GGAs, and HSE06 is a screened hybrid. A shift is a core electron's binding energy, as XPS sees it, less its element's mean in the perfect cell. An initial-state shift has no hole, and is that of the depth of r²SCAN's 1s level, for the metals too. A shift with the hole comes from the cost in total energy of taking an electron from one atom's O 1s, In 3d, Ga 2p or Zn 2p shell and out of the cell, while the valence electrons relax, without spin, and the atoms and the other core electrons are held. That cost less the 1s level's depth is set against its mean over eight O, or two atoms of that metal, drawn at random from the perfect cell, and the difference is added to the initial-state shift. A defect's cell is aligned with the perfect one on the levels of the half of the atoms that lie furthest from the defect. The atoms described are any hydroxyl's O, the nearest metal to any H on metal and, where electrons are trapped, the nearby metal or pair of metals whose spheres gain most s electrons in r²SCAN. Beside an H, those must also match the metals that hold the electrons in our DFT code. If that leaves no O or no metal, the most changed one is added, which is that within 4 Å whose 1s level the defect moves most, up or down. In, Ga and Zn count as bonded to O within 2.65, 2.35 and 2.5 Å, and to H within 2.45, 2.2 and 2.25, and H to O within 1.3. An initial-state shift can have the wrong sign beside a defect: in our first 450 or so defects, r²SCAN's hole added 0.4 to 1.0 eV at a hydroxyl, and took 0.3 to 1.0 eV from a metal with trapped electrons, 0.2 ± 0.1 from a hydride's metal and 0.1 ± 0.2 from an O beside a vacancy. Beside a charged defect that was alone, with no free carriers, the shifts would be roughly 0.2 eV higher for each positive charge and lower for each negative one, which can be 100% of them, and that isn't added. The few drawn atoms leave the zero of the shifts with a hole unsure by about 0.04 eV, or 8% of a shift of 0.5 eV. In five defects' cells, a cutoff of 600 eV or four k-points moved r²SCAN's shifts by at most 0.01 eV, or 2% of their mean size. Between gases, such shifts were within about 5% of those of PySCF with all electrons, though each metal had only two or three gases. No larger cell was tried, and no second code has repeated a film. Against hydroxyls' measured O 1s shifts in eight crystalline hydroxides and oxyhydroxides, r²SCAN's were 14% (0.16 eV) off on average, mostly too small, which passes our bar of 25%. LAK's and HSE06's were 12% off. In amorphous InGaZnO₄, ZnGa₂O₄ and ZnAl₂O₄, seven separations of O 1s from a metal's line, less the same in that metal's own oxide, were 92% (0.23 eV) off in r²SCAN, which misses that bar, though the sources themselves scatter by 0.1 to 0.3 eV. The shifts of metal–metal bonds in GaSe and InSe had the right sign and were 33% too small, but are too few for a test. No shift at a vacancy or a hydride was checked. Sites with no such form, which can be most of them, give no value. Two sites that lead to one form count once, and a quantity is over those that have it in all its methods. The methods share their atoms, so they can agree on a difference that is only the sample's scatter."], "members": [{"member": "In:Ga:Zn = 1:3:2, cooled at 10 K/ps", "note": "Over 31 values, with a standard error of about 0.08. In 31, the form is of a sort that usually isn't the lowest at this charge. In 1, the form relaxes to another structure in HSE06. In 8, the form leaves a lasting rearrangement of the film. In 1, the form lies over another that a wider search found at its site.", "r²SCAN": -0.32, "LAK": -0.33, "HSE06": -0.33}, {"member": "In:Ga:Zn = 1:3:6, cooled at 10 K/ps", "note": "Over 32 values, with a standard error of about 0.08. In 32, the form is of a sort that usually isn't the lowest at this charge. In 10, the form leaves a lasting rearrangement of the film."}]}, {"quantity": "the mean over a film of the Zn 2p shift of a metal with a share of the trapped electrons at charge −1 (with two electrons trapped on metals), with the hole, in eV", "methods_and_checks": ["Plane-wave PAW DFT in VASP 6.6.1, with the potentials In_d, Ga_d_GW, Zn, O and H, at 450 eV, in a periodic amorphous cell of about 72 metal atoms, made self-consistent at the one k-point (¼, ¼, ¼). Each run begins with a rough one in PBEsol, which in a charged cell gives a BRMIX warning, as it starts from neutral atoms. Every run is a single point at a structure that r²SCAN relaxed in our DFT code, in a cell that a learned potential had quenched. A defect's structure is a minimum from a search about one site. It needn't be the lowest there, nor its charge the stable one. The cell has one defect for about 100 O, and a uniform background cancels any charge. Its O are matched to the perfect film's by the least movement, which also names any vacant site, and a distance from the defect is from the nearest of that site and its H. r²SCAN and LAK are meta-GGAs, and HSE06 is a screened hybrid. A shift is a core electron's binding energy, as XPS sees it, less its element's mean in the perfect cell. An initial-state shift has no hole, and is that of the depth of r²SCAN's 1s level, for the metals too. A shift with the hole comes from the cost in total energy of taking an electron from one atom's O 1s, In 3d, Ga 2p or Zn 2p shell and out of the cell, while the valence electrons relax, without spin, and the atoms and the other core electrons are held. That cost less the 1s level's depth is set against its mean over eight O, or two atoms of that metal, drawn at random from the perfect cell, and the difference is added to the initial-state shift. A defect's cell is aligned with the perfect one on the levels of the half of the atoms that lie furthest from the defect. The atoms described are any hydroxyl's O, the nearest metal to any H on metal and, where electrons are trapped, the nearby metal or pair of metals whose spheres gain most s electrons in r²SCAN. Beside an H, those must also match the metals that hold the electrons in our DFT code. If that leaves no O or no metal, the most changed one is added, which is that within 4 Å whose 1s level the defect moves most, up or down. In, Ga and Zn count as bonded to O within 2.65, 2.35 and 2.5 Å, and to H within 2.45, 2.2 and 2.25, and H to O within 1.3. An initial-state shift can have the wrong sign beside a defect: in our first 450 or so defects, r²SCAN's hole added 0.4 to 1.0 eV at a hydroxyl, and took 0.3 to 1.0 eV from a metal with trapped electrons, 0.2 ± 0.1 from a hydride's metal and 0.1 ± 0.2 from an O beside a vacancy. Beside a charged defect that was alone, with no free carriers, the shifts would be roughly 0.2 eV higher for each positive charge and lower for each negative one, which can be 100% of them, and that isn't added. The few drawn atoms leave the zero of the shifts with a hole unsure by about 0.04 eV, or 8% of a shift of 0.5 eV. In five defects' cells, a cutoff of 600 eV or four k-points moved r²SCAN's shifts by at most 0.01 eV, or 2% of their mean size. Between gases, such shifts were within about 5% of those of PySCF with all electrons, though each metal had only two or three gases. No larger cell was tried, and no second code has repeated a film. Against hydroxyls' measured O 1s shifts in eight crystalline hydroxides and oxyhydroxides, r²SCAN's were 14% (0.16 eV) off on average, mostly too small, which passes our bar of 25%. LAK's and HSE06's were 12% off. In amorphous InGaZnO₄, ZnGa₂O₄ and ZnAl₂O₄, seven separations of O 1s from a metal's line, less the same in that metal's own oxide, were 92% (0.23 eV) off in r²SCAN, which misses that bar, though the sources themselves scatter by 0.1 to 0.3 eV. The shifts of metal–metal bonds in GaSe and InSe had the right sign and were 33% too small, but are too few for a test. No shift at a vacancy or a hydride was checked. Sites with no such form, which can be most of them, give no value. Two sites that lead to one form count once, and a quantity is over those that have it in all its methods. The methods share their atoms, so they can agree on a difference that is only the sample's scatter."], "members": [{"member": "In:Ga:Zn = 1:3:2, cooled at 10 K/ps", "note": "Over 6 values, with a standard error of about 0.11. In 3, the form leaves a lasting rearrangement of the film. In 6, the form is of a sort that in HSE06 is almost never as stable as charge +1, except in Ga-rich films with no In. In 1, the form lies over another that a wider search found at its site.", "r²SCAN": -0.08, "LAK": -0.13, "HSE06": -0.15}, {"member": "In:Ga:Zn = 1:3:6, cooled at 10 K/ps", "note": "Over 29 values, with a standard error of about 0.06. In 9, the form is shallow in r²SCAN, and may ionise in a larger cell. In 29, the form is of a sort that in HSE06 is almost never as stable as charge +1, except in Ga-rich films with no In. In 16, the form leaves a lasting rearrangement of the film. In 4, the form lies over another that a wider search found at its site.", "r²SCAN": -0.1, "LAK": -0.15, "HSE06": -0.17}], "agreement": {"margin": 0.16, "all methods": {"on_each_member's_sign": {"agree": 0, "disagree": 0, "too_close_to_tell": 2}, "on_each_pair's_order": {"agree": 0, "disagree": 0, "too_close_to_tell": 1}}, "LAK against r²SCAN": {"on_each_member's_sign": {"agree": 0, "disagree": 0, "too_close_to_tell": 2}, "on_each_pair's_order": {"agree": 0, "disagree": 0, "too_close_to_tell": 1}, "mean_difference": -0.05, "mean_absolute_difference_as_percent_of_the_mean_size": null, "mean_absolute_difference_in_changes_between_members_as_percent_of_their_mean_size": null}, "HSE06 against r²SCAN": {"on_each_member's_sign": {"agree": 0, "disagree": 0, "too_close_to_tell": 2}, "on_each_pair's_order": {"agree": 0, "disagree": 0, "too_close_to_tell": 1}, "mean_difference": -0.07, "mean_absolute_difference_as_percent_of_the_mean_size": null, "mean_absolute_difference_in_changes_between_members_as_percent_of_their_mean_size": null}}}, {"quantity": "the mean over a film of the Zn 2p shift of the most changed metal within 4 Å at charge +1, with the hole, in eV", "methods_and_checks": ["Plane-wave PAW DFT in VASP 6.6.1, with the potentials In_d, Ga_d_GW, Zn, O and H, at 450 eV, in a periodic amorphous cell of about 72 metal atoms, made self-consistent at the one k-point (¼, ¼, ¼). Each run begins with a rough one in PBEsol, which in a charged cell gives a BRMIX warning, as it starts from neutral atoms. Every run is a single point at a structure that r²SCAN relaxed in our DFT code, in a cell that a learned potential had quenched. A defect's structure is a minimum from a search about one site. It needn't be the lowest there, nor its charge the stable one. The cell has one defect for about 100 O, and a uniform background cancels any charge. Its O are matched to the perfect film's by the least movement, which also names any vacant site, and a distance from the defect is from the nearest of that site and its H. r²SCAN and LAK are meta-GGAs, and HSE06 is a screened hybrid. A shift is a core electron's binding energy, as XPS sees it, less its element's mean in the perfect cell. An initial-state shift has no hole, and is that of the depth of r²SCAN's 1s level, for the metals too. A shift with the hole comes from the cost in total energy of taking an electron from one atom's O 1s, In 3d, Ga 2p or Zn 2p shell and out of the cell, while the valence electrons relax, without spin, and the atoms and the other core electrons are held. That cost less the 1s level's depth is set against its mean over eight O, or two atoms of that metal, drawn at random from the perfect cell, and the difference is added to the initial-state shift. A defect's cell is aligned with the perfect one on the levels of the half of the atoms that lie furthest from the defect. The atoms described are any hydroxyl's O, the nearest metal to any H on metal and, where electrons are trapped, the nearby metal or pair of metals whose spheres gain most s electrons in r²SCAN. Beside an H, those must also match the metals that hold the electrons in our DFT code. If that leaves no O or no metal, the most changed one is added, which is that within 4 Å whose 1s level the defect moves most, up or down. In, Ga and Zn count as bonded to O within 2.65, 2.35 and 2.5 Å, and to H within 2.45, 2.2 and 2.25, and H to O within 1.3. An initial-state shift can have the wrong sign beside a defect: in our first 450 or so defects, r²SCAN's hole added 0.4 to 1.0 eV at a hydroxyl, and took 0.3 to 1.0 eV from a metal with trapped electrons, 0.2 ± 0.1 from a hydride's metal and 0.1 ± 0.2 from an O beside a vacancy. Beside a charged defect that was alone, with no free carriers, the shifts would be roughly 0.2 eV higher for each positive charge and lower for each negative one, which can be 100% of them, and that isn't added. The few drawn atoms leave the zero of the shifts with a hole unsure by about 0.04 eV, or 8% of a shift of 0.5 eV. In five defects' cells, a cutoff of 600 eV or four k-points moved r²SCAN's shifts by at most 0.01 eV, or 2% of their mean size. Between gases, such shifts were within about 5% of those of PySCF with all electrons, though each metal had only two or three gases. No larger cell was tried, and no second code has repeated a film. Against hydroxyls' measured O 1s shifts in eight crystalline hydroxides and oxyhydroxides, r²SCAN's were 14% (0.16 eV) off on average, mostly too small, which passes our bar of 25%. LAK's and HSE06's were 12% off. In amorphous InGaZnO₄, ZnGa₂O₄ and ZnAl₂O₄, seven separations of O 1s from a metal's line, less the same in that metal's own oxide, were 92% (0.23 eV) off in r²SCAN, which misses that bar, though the sources themselves scatter by 0.1 to 0.3 eV. The shifts of metal–metal bonds in GaSe and InSe had the right sign and were 33% too small, but are too few for a test. No shift at a vacancy or a hydride was checked. Sites with no such form, which can be most of them, give no value. Two sites that lead to one form count once, and a quantity is over those that have it in all its methods. The methods share their atoms, so they can agree on a difference that is only the sample's scatter."], "members": [{"member": "In:Ga:Zn = 1:3:2, cooled at 10 K/ps", "note": "Over 15 values, with a standard error of about 0.07. In 1, the form lies over another that a wider search found at its site. In 1, the form leaves a lasting rearrangement of the film.", "r²SCAN": 0.36, "LAK": 0.36, "HSE06": 0.38}, {"member": "In:Ga:Zn = 1:3:6, cooled at 10 K/ps", "note": "Over 22 values, with a standard error of about 0.09. In 7, the form leaves a lasting rearrangement of the film. In 1, the form relaxes to another structure in HSE06.", "r²SCAN": 0.31, "LAK": 0.31, "HSE06": 0.33}], "agreement": {"margin": 0.12, "all methods": {"on_each_member's_sign": {"agree": 2, "disagree": 0}, "on_each_pair's_order": {"agree": 0, "disagree": 0, "too_close_to_tell": 1}}, "LAK against r²SCAN": {"on_each_member's_sign": {"agree": 2, "disagree": 0}, "on_each_pair's_order": {"agree": 0, "disagree": 0, "too_close_to_tell": 1}, "mean_difference": 0.0, "mean_absolute_difference_as_percent_of_the_mean_size": 0.0, "mean_absolute_difference_in_changes_between_members_as_percent_of_their_mean_size": null}, "HSE06 against r²SCAN": {"on_each_member's_sign": {"agree": 2, "disagree": 0}, "on_each_pair's_order": {"agree": 0, "disagree": 0, "too_close_to_tell": 1}, "mean_difference": 0.02, "mean_absolute_difference_as_percent_of_the_mean_size": 6.0, "mean_absolute_difference_in_changes_between_members_as_percent_of_their_mean_size": null}}}, {"quantity": "the mean over a film of the Zn 2p shift of the nearest metal to an H on metal at charge −1, with the hole, in eV", "methods_and_checks": ["Plane-wave PAW DFT in VASP 6.6.1, with the potentials In_d, Ga_d_GW, Zn, O and H, at 450 eV, in a periodic amorphous cell of about 72 metal atoms, made self-consistent at the one k-point (¼, ¼, ¼). Each run begins with a rough one in PBEsol, which in a charged cell gives a BRMIX warning, as it starts from neutral atoms. Every run is a single point at a structure that r²SCAN relaxed in our DFT code, in a cell that a learned potential had quenched. A defect's structure is a minimum from a search about one site. It needn't be the lowest there, nor its charge the stable one. The cell has one defect for about 100 O, and a uniform background cancels any charge. Its O are matched to the perfect film's by the least movement, which also names any vacant site, and a distance from the defect is from the nearest of that site and its H. r²SCAN and LAK are meta-GGAs, and HSE06 is a screened hybrid. A shift is a core electron's binding energy, as XPS sees it, less its element's mean in the perfect cell. An initial-state shift has no hole, and is that of the depth of r²SCAN's 1s level, for the metals too. A shift with the hole comes from the cost in total energy of taking an electron from one atom's O 1s, In 3d, Ga 2p or Zn 2p shell and out of the cell, while the valence electrons relax, without spin, and the atoms and the other core electrons are held. That cost less the 1s level's depth is set against its mean over eight O, or two atoms of that metal, drawn at random from the perfect cell, and the difference is added to the initial-state shift. A defect's cell is aligned with the perfect one on the levels of the half of the atoms that lie furthest from the defect. The atoms described are any hydroxyl's O, the nearest metal to any H on metal and, where electrons are trapped, the nearby metal or pair of metals whose spheres gain most s electrons in r²SCAN. Beside an H, those must also match the metals that hold the electrons in our DFT code. If that leaves no O or no metal, the most changed one is added, which is that within 4 Å whose 1s level the defect moves most, up or down. In, Ga and Zn count as bonded to O within 2.65, 2.35 and 2.5 Å, and to H within 2.45, 2.2 and 2.25, and H to O within 1.3. An initial-state shift can have the wrong sign beside a defect: in our first 450 or so defects, r²SCAN's hole added 0.4 to 1.0 eV at a hydroxyl, and took 0.3 to 1.0 eV from a metal with trapped electrons, 0.2 ± 0.1 from a hydride's metal and 0.1 ± 0.2 from an O beside a vacancy. Beside a charged defect that was alone, with no free carriers, the shifts would be roughly 0.2 eV higher for each positive charge and lower for each negative one, which can be 100% of them, and that isn't added. The few drawn atoms leave the zero of the shifts with a hole unsure by about 0.04 eV, or 8% of a shift of 0.5 eV. In five defects' cells, a cutoff of 600 eV or four k-points moved r²SCAN's shifts by at most 0.01 eV, or 2% of their mean size. Between gases, such shifts were within about 5% of those of PySCF with all electrons, though each metal had only two or three gases. No larger cell was tried, and no second code has repeated a film. Against hydroxyls' measured O 1s shifts in eight crystalline hydroxides and oxyhydroxides, r²SCAN's were 14% (0.16 eV) off on average, mostly too small, which passes our bar of 25%. LAK's and HSE06's were 12% off. In amorphous InGaZnO₄, ZnGa₂O₄ and ZnAl₂O₄, seven separations of O 1s from a metal's line, less the same in that metal's own oxide, were 92% (0.23 eV) off in r²SCAN, which misses that bar, though the sources themselves scatter by 0.1 to 0.3 eV. The shifts of metal–metal bonds in GaSe and InSe had the right sign and were 33% too small, but are too few for a test. No shift at a vacancy or a hydride was checked. Sites with no such form, which can be most of them, give no value. Two sites that lead to one form count once, and a quantity is over those that have it in all its methods. The methods share their atoms, so they can agree on a difference that is only the sample's scatter."], "members": [{"member": "In:Ga:Zn = 1:3:2, cooled at 10 K/ps", "note": "Over 14 values, with a standard error of about 0.06. In 14, the form is of a sort that usually isn't the lowest at this charge. In 1, the form relaxes to another structure in HSE06. In 3, the form leaves a lasting rearrangement of the film.", "r²SCAN": -0.04, "LAK": -0.07, "HSE06": -0.06}, {"member": "In:Ga:Zn = 1:3:6, cooled at 10 K/ps", "note": "Over 23 values, with a standard error of about 0.06. In 23, the form is of a sort that usually isn't the lowest at this charge. In 9, the form leaves a lasting rearrangement of the film.", "r²SCAN": 0.11, "LAK": 0.09, "HSE06": 0.09}], "agreement": {"margin": 0.09, "all methods": {"on_each_member's_sign": {"agree": 0, "disagree": 0, "too_close_to_tell": 2}, "on_each_pair's_order": {"agree": 1, "disagree": 0}}, "LAK against r²SCAN": {"on_each_member's_sign": {"agree": 0, "disagree": 0, "too_close_to_tell": 2}, "on_each_pair's_order": {"agree": 1, "disagree": 0}, "mean_difference": -0.025, "mean_absolute_difference_as_percent_of_the_mean_size": null, "mean_absolute_difference_in_changes_between_members_as_percent_of_their_mean_size": 6.7}, "HSE06 against r²SCAN": {"on_each_member's_sign": {"agree": 0, "disagree": 0, "too_close_to_tell": 2}, "on_each_pair's_order": {"agree": 1, "disagree": 0}, "mean_difference": -0.02, "mean_absolute_difference_as_percent_of_the_mean_size": null, "mean_absolute_difference_in_changes_between_members_as_percent_of_their_mean_size": 0.0}}}, {"quantity": "the mean over a film of the change from the perfect film in the mean initial-state shift of the O other than a hydroxyl's within 4 Å of the defect at charge +1, in eV", "methods_and_checks": ["Plane-wave PAW DFT in VASP 6.6.1, with the potentials In_d, Ga_d_GW, Zn, O and H, at 450 eV, in a periodic amorphous cell of about 72 metal atoms, made self-consistent at the one k-point (¼, ¼, ¼). Each run begins with a rough one in PBEsol, which in a charged cell gives a BRMIX warning, as it starts from neutral atoms. Every run is a single point at a structure that r²SCAN relaxed in our DFT code, in a cell that a learned potential had quenched. A defect's structure is a minimum from a search about one site. It needn't be the lowest there, nor its charge the stable one. The cell has one defect for about 100 O, and a uniform background cancels any charge. Its O are matched to the perfect film's by the least movement, which also names any vacant site, and a distance from the defect is from the nearest of that site and its H. r²SCAN and LAK are meta-GGAs, and HSE06 is a screened hybrid. A shift is a core electron's binding energy, as XPS sees it, less its element's mean in the perfect cell. An initial-state shift has no hole, and is that of the depth of r²SCAN's 1s level, for the metals too. A shift with the hole comes from the cost in total energy of taking an electron from one atom's O 1s, In 3d, Ga 2p or Zn 2p shell and out of the cell, while the valence electrons relax, without spin, and the atoms and the other core electrons are held. That cost less the 1s level's depth is set against its mean over eight O, or two atoms of that metal, drawn at random from the perfect cell, and the difference is added to the initial-state shift. A defect's cell is aligned with the perfect one on the levels of the half of the atoms that lie furthest from the defect. The atoms described are any hydroxyl's O, the nearest metal to any H on metal and, where electrons are trapped, the nearby metal or pair of metals whose spheres gain most s electrons in r²SCAN. Beside an H, those must also match the metals that hold the electrons in our DFT code. If that leaves no O or no metal, the most changed one is added, which is that within 4 Å whose 1s level the defect moves most, up or down. In, Ga and Zn count as bonded to O within 2.65, 2.35 and 2.5 Å, and to H within 2.45, 2.2 and 2.25, and H to O within 1.3. An initial-state shift can have the wrong sign beside a defect: in our first 450 or so defects, r²SCAN's hole added 0.4 to 1.0 eV at a hydroxyl, and took 0.3 to 1.0 eV from a metal with trapped electrons, 0.2 ± 0.1 from a hydride's metal and 0.1 ± 0.2 from an O beside a vacancy. Beside a charged defect that was alone, with no free carriers, the shifts would be roughly 0.2 eV higher for each positive charge and lower for each negative one, which can be 100% of them, and that isn't added. The few drawn atoms leave the zero of the shifts with a hole unsure by about 0.04 eV, or 8% of a shift of 0.5 eV. In five defects' cells, a cutoff of 600 eV or four k-points moved r²SCAN's shifts by at most 0.01 eV, or 2% of their mean size. Between gases, such shifts were within about 5% of those of PySCF with all electrons, though each metal had only two or three gases. No larger cell was tried, and no second code has repeated a film. Against hydroxyls' measured O 1s shifts in eight crystalline hydroxides and oxyhydroxides, r²SCAN's were 14% (0.16 eV) off on average, mostly too small, which passes our bar of 25%. LAK's and HSE06's were 12% off. In amorphous InGaZnO₄, ZnGa₂O₄ and ZnAl₂O₄, seven separations of O 1s from a metal's line, less the same in that metal's own oxide, were 92% (0.23 eV) off in r²SCAN, which misses that bar, though the sources themselves scatter by 0.1 to 0.3 eV. The shifts of metal–metal bonds in GaSe and InSe had the right sign and were 33% too small, but are too few for a test. No shift at a vacancy or a hydride was checked. Sites with no such form, which can be most of them, give no value. Two sites that lead to one form count once, and a quantity is over those that have it in all its methods. The methods share their atoms, so they can agree on a difference that is only the sample's scatter."], "members": [{"member": "In:Ga:Zn = 1:3:2, cooled at 10 K/ps", "note": "Over 35 values, with a standard error of about 0.01. In 4, the form lies over another that a wider search found at its site. In 4, the form leaves a lasting rearrangement of the film.", "r²SCAN": 0.12}, {"member": "In:Ga:Zn = 1:3:6, cooled at 10 K/ps", "note": "Over 31 values, with a standard error of about 0.01. In 9, the form leaves a lasting rearrangement of the film. In 1, the form relaxes to another structure in HSE06. In 1, the form lies over another that a wider search found at its site.", "r²SCAN": 0.1}]}, {"quantity": "the mean over a film of the change from the perfect film in the mean initial-state shift of the O other than a hydroxyl's within 4 Å of the defect at charge −1 (with two electrons trapped on metals), in eV", "methods_and_checks": ["Plane-wave PAW DFT in VASP 6.6.1, with the potentials In_d, Ga_d_GW, Zn, O and H, at 450 eV, in a periodic amorphous cell of about 72 metal atoms, made self-consistent at the one k-point (¼, ¼, ¼). Each run begins with a rough one in PBEsol, which in a charged cell gives a BRMIX warning, as it starts from neutral atoms. Every run is a single point at a structure that r²SCAN relaxed in our DFT code, in a cell that a learned potential had quenched. A defect's structure is a minimum from a search about one site. It needn't be the lowest there, nor its charge the stable one. The cell has one defect for about 100 O, and a uniform background cancels any charge. Its O are matched to the perfect film's by the least movement, which also names any vacant site, and a distance from the defect is from the nearest of that site and its H. r²SCAN and LAK are meta-GGAs, and HSE06 is a screened hybrid. A shift is a core electron's binding energy, as XPS sees it, less its element's mean in the perfect cell. An initial-state shift has no hole, and is that of the depth of r²SCAN's 1s level, for the metals too. A shift with the hole comes from the cost in total energy of taking an electron from one atom's O 1s, In 3d, Ga 2p or Zn 2p shell and out of the cell, while the valence electrons relax, without spin, and the atoms and the other core electrons are held. That cost less the 1s level's depth is set against its mean over eight O, or two atoms of that metal, drawn at random from the perfect cell, and the difference is added to the initial-state shift. A defect's cell is aligned with the perfect one on the levels of the half of the atoms that lie furthest from the defect. The atoms described are any hydroxyl's O, the nearest metal to any H on metal and, where electrons are trapped, the nearby metal or pair of metals whose spheres gain most s electrons in r²SCAN. Beside an H, those must also match the metals that hold the electrons in our DFT code. If that leaves no O or no metal, the most changed one is added, which is that within 4 Å whose 1s level the defect moves most, up or down. In, Ga and Zn count as bonded to O within 2.65, 2.35 and 2.5 Å, and to H within 2.45, 2.2 and 2.25, and H to O within 1.3. An initial-state shift can have the wrong sign beside a defect: in our first 450 or so defects, r²SCAN's hole added 0.4 to 1.0 eV at a hydroxyl, and took 0.3 to 1.0 eV from a metal with trapped electrons, 0.2 ± 0.1 from a hydride's metal and 0.1 ± 0.2 from an O beside a vacancy. Beside a charged defect that was alone, with no free carriers, the shifts would be roughly 0.2 eV higher for each positive charge and lower for each negative one, which can be 100% of them, and that isn't added. The few drawn atoms leave the zero of the shifts with a hole unsure by about 0.04 eV, or 8% of a shift of 0.5 eV. In five defects' cells, a cutoff of 600 eV or four k-points moved r²SCAN's shifts by at most 0.01 eV, or 2% of their mean size. Between gases, such shifts were within about 5% of those of PySCF with all electrons, though each metal had only two or three gases. No larger cell was tried, and no second code has repeated a film. Against hydroxyls' measured O 1s shifts in eight crystalline hydroxides and oxyhydroxides, r²SCAN's were 14% (0.16 eV) off on average, mostly too small, which passes our bar of 25%. LAK's and HSE06's were 12% off. In amorphous InGaZnO₄, ZnGa₂O₄ and ZnAl₂O₄, seven separations of O 1s from a metal's line, less the same in that metal's own oxide, were 92% (0.23 eV) off in r²SCAN, which misses that bar, though the sources themselves scatter by 0.1 to 0.3 eV. The shifts of metal–metal bonds in GaSe and InSe had the right sign and were 33% too small, but are too few for a test. No shift at a vacancy or a hydride was checked. Sites with no such form, which can be most of them, give no value. Two sites that lead to one form count once, and a quantity is over those that have it in all its methods. The methods share their atoms, so they can agree on a difference that is only the sample's scatter."], "members": [{"member": "In:Ga:Zn = 1:3:2, cooled at 10 K/ps", "note": "Over 33 values, with a standard error of about 0.02. In 33, the form is of a sort that in HSE06 is almost never as stable as charge +1, except in Ga-rich films with no In. In 13, the form leaves a lasting rearrangement of the film. In 5, the form is shallow in r²SCAN, and may ionise in a larger cell. In 8, the form lies over another that a wider search found at its site.", "r²SCAN": -0.05}, {"member": "In:Ga:Zn = 1:3:6, cooled at 10 K/ps", "note": "Over 32 values, with a standard error of about 0.02. In 32, the form is of a sort that in HSE06 is almost never as stable as charge +1, except in Ga-rich films with no In. In 4, the form lies over another that a wider search found at its site. In 9, the form is shallow in r²SCAN, and may ionise in a larger cell. In 15, the form leaves a lasting rearrangement of the film.", "r²SCAN": -0.09}]}, {"quantity": "the mean over a film of the change from the perfect film in the mean initial-state shift of the O within 4 Å of the defect at charge −1, in eV", "methods_and_checks": ["Plane-wave PAW DFT in VASP 6.6.1, with the potentials In_d, Ga_d_GW, Zn, O and H, at 450 eV, in a periodic amorphous cell of about 72 metal atoms, made self-consistent at the one k-point (¼, ¼, ¼). Each run begins with a rough one in PBEsol, which in a charged cell gives a BRMIX warning, as it starts from neutral atoms. Every run is a single point at a structure that r²SCAN relaxed in our DFT code, in a cell that a learned potential had quenched. A defect's structure is a minimum from a search about one site. It needn't be the lowest there, nor its charge the stable one. The cell has one defect for about 100 O, and a uniform background cancels any charge. Its O are matched to the perfect film's by the least movement, which also names any vacant site, and a distance from the defect is from the nearest of that site and its H. r²SCAN and LAK are meta-GGAs, and HSE06 is a screened hybrid. A shift is a core electron's binding energy, as XPS sees it, less its element's mean in the perfect cell. An initial-state shift has no hole, and is that of the depth of r²SCAN's 1s level, for the metals too. A shift with the hole comes from the cost in total energy of taking an electron from one atom's O 1s, In 3d, Ga 2p or Zn 2p shell and out of the cell, while the valence electrons relax, without spin, and the atoms and the other core electrons are held. That cost less the 1s level's depth is set against its mean over eight O, or two atoms of that metal, drawn at random from the perfect cell, and the difference is added to the initial-state shift. A defect's cell is aligned with the perfect one on the levels of the half of the atoms that lie furthest from the defect. The atoms described are any hydroxyl's O, the nearest metal to any H on metal and, where electrons are trapped, the nearby metal or pair of metals whose spheres gain most s electrons in r²SCAN. Beside an H, those must also match the metals that hold the electrons in our DFT code. If that leaves no O or no metal, the most changed one is added, which is that within 4 Å whose 1s level the defect moves most, up or down. In, Ga and Zn count as bonded to O within 2.65, 2.35 and 2.5 Å, and to H within 2.45, 2.2 and 2.25, and H to O within 1.3. An initial-state shift can have the wrong sign beside a defect: in our first 450 or so defects, r²SCAN's hole added 0.4 to 1.0 eV at a hydroxyl, and took 0.3 to 1.0 eV from a metal with trapped electrons, 0.2 ± 0.1 from a hydride's metal and 0.1 ± 0.2 from an O beside a vacancy. Beside a charged defect that was alone, with no free carriers, the shifts would be roughly 0.2 eV higher for each positive charge and lower for each negative one, which can be 100% of them, and that isn't added. The few drawn atoms leave the zero of the shifts with a hole unsure by about 0.04 eV, or 8% of a shift of 0.5 eV. In five defects' cells, a cutoff of 600 eV or four k-points moved r²SCAN's shifts by at most 0.01 eV, or 2% of their mean size. Between gases, such shifts were within about 5% of those of PySCF with all electrons, though each metal had only two or three gases. No larger cell was tried, and no second code has repeated a film. Against hydroxyls' measured O 1s shifts in eight crystalline hydroxides and oxyhydroxides, r²SCAN's were 14% (0.16 eV) off on average, mostly too small, which passes our bar of 25%. LAK's and HSE06's were 12% off. In amorphous InGaZnO₄, ZnGa₂O₄ and ZnAl₂O₄, seven separations of O 1s from a metal's line, less the same in that metal's own oxide, were 92% (0.23 eV) off in r²SCAN, which misses that bar, though the sources themselves scatter by 0.1 to 0.3 eV. The shifts of metal–metal bonds in GaSe and InSe had the right sign and were 33% too small, but are too few for a test. No shift at a vacancy or a hydride was checked. Sites with no such form, which can be most of them, give no value. Two sites that lead to one form count once, and a quantity is over those that have it in all its methods. The methods share their atoms, so they can agree on a difference that is only the sample's scatter."], "members": [{"member": "In:Ga:Zn = 1:3:2, cooled at 10 K/ps", "note": "Over 31 values, with a standard error of about 0.02. In 31, the form is of a sort that usually isn't the lowest at this charge. In 1, the form relaxes to another structure in HSE06. In 8, the form leaves a lasting rearrangement of the film. In 1, the form lies over another that a wider search found at its site.", "r²SCAN": -0.12}, {"member": "In:Ga:Zn = 1:3:6, cooled at 10 K/ps", "note": "Over 32 values, with a standard error of about 0.02. In 32, the form is of a sort that usually isn't the lowest at this charge. In 10, the form leaves a lasting rearrangement of the film.", "r²SCAN": -0.11}]}, {"quantity": "the mean over a film of the change from the perfect film in the number of the cell's O other than a hydroxyl's with an initial-state shift of over +0.8 eV at charge +1", "methods_and_checks": ["Plane-wave PAW DFT in VASP 6.6.1, with the potentials In_d, Ga_d_GW, Zn, O and H, at 450 eV, in a periodic amorphous cell of about 72 metal atoms, made self-consistent at the one k-point (¼, ¼, ¼). Each run begins with a rough one in PBEsol, which in a charged cell gives a BRMIX warning, as it starts from neutral atoms. Every run is a single point at a structure that r²SCAN relaxed in our DFT code, in a cell that a learned potential had quenched. A defect's structure is a minimum from a search about one site. It needn't be the lowest there, nor its charge the stable one. The cell has one defect for about 100 O, and a uniform background cancels any charge. Its O are matched to the perfect film's by the least movement, which also names any vacant site, and a distance from the defect is from the nearest of that site and its H. r²SCAN and LAK are meta-GGAs, and HSE06 is a screened hybrid. A shift is a core electron's binding energy, as XPS sees it, less its element's mean in the perfect cell. An initial-state shift has no hole, and is that of the depth of r²SCAN's 1s level, for the metals too. A shift with the hole comes from the cost in total energy of taking an electron from one atom's O 1s, In 3d, Ga 2p or Zn 2p shell and out of the cell, while the valence electrons relax, without spin, and the atoms and the other core electrons are held. That cost less the 1s level's depth is set against its mean over eight O, or two atoms of that metal, drawn at random from the perfect cell, and the difference is added to the initial-state shift. A defect's cell is aligned with the perfect one on the levels of the half of the atoms that lie furthest from the defect. The atoms described are any hydroxyl's O, the nearest metal to any H on metal and, where electrons are trapped, the nearby metal or pair of metals whose spheres gain most s electrons in r²SCAN. Beside an H, those must also match the metals that hold the electrons in our DFT code. If that leaves no O or no metal, the most changed one is added, which is that within 4 Å whose 1s level the defect moves most, up or down. In, Ga and Zn count as bonded to O within 2.65, 2.35 and 2.5 Å, and to H within 2.45, 2.2 and 2.25, and H to O within 1.3. An initial-state shift can have the wrong sign beside a defect: in our first 450 or so defects, r²SCAN's hole added 0.4 to 1.0 eV at a hydroxyl, and took 0.3 to 1.0 eV from a metal with trapped electrons, 0.2 ± 0.1 from a hydride's metal and 0.1 ± 0.2 from an O beside a vacancy. Beside a charged defect that was alone, with no free carriers, the shifts would be roughly 0.2 eV higher for each positive charge and lower for each negative one, which can be 100% of them, and that isn't added. The few drawn atoms leave the zero of the shifts with a hole unsure by about 0.04 eV, or 8% of a shift of 0.5 eV. In five defects' cells, a cutoff of 600 eV or four k-points moved r²SCAN's shifts by at most 0.01 eV, or 2% of their mean size. Between gases, such shifts were within about 5% of those of PySCF with all electrons, though each metal had only two or three gases. No larger cell was tried, and no second code has repeated a film. Against hydroxyls' measured O 1s shifts in eight crystalline hydroxides and oxyhydroxides, r²SCAN's were 14% (0.16 eV) off on average, mostly too small, which passes our bar of 25%. LAK's and HSE06's were 12% off. In amorphous InGaZnO₄, ZnGa₂O₄ and ZnAl₂O₄, seven separations of O 1s from a metal's line, less the same in that metal's own oxide, were 92% (0.23 eV) off in r²SCAN, which misses that bar, though the sources themselves scatter by 0.1 to 0.3 eV. The shifts of metal–metal bonds in GaSe and InSe had the right sign and were 33% too small, but are too few for a test. No shift at a vacancy or a hydride was checked. Sites with no such form, which can be most of them, give no value. Two sites that lead to one form count once, and a quantity is over those that have it in all its methods. The methods share their atoms, so they can agree on a difference that is only the sample's scatter."], "members": [{"member": "In:Ga:Zn = 1:3:2, cooled at 10 K/ps", "note": "Over 35 values, with a standard error of about 0.09. In 4, the form lies over another that a wider search found at its site. In 4, the form leaves a lasting rearrangement of the film.", "r²SCAN": 0.51}, {"member": "In:Ga:Zn = 1:3:6, cooled at 10 K/ps", "note": "Over 31 values, with a standard error of about 0.24. In 9, the form leaves a lasting rearrangement of the film. In 1, the form relaxes to another structure in HSE06. In 1, the form lies over another that a wider search found at its site."}]}, {"quantity": "the mean over a film of the change from the perfect film in the number of the cell's O other than a hydroxyl's with an initial-state shift of over +0.8 eV at charge −1 (with two electrons trapped on metals)", "methods_and_checks": ["Plane-wave PAW DFT in VASP 6.6.1, with the potentials In_d, Ga_d_GW, Zn, O and H, at 450 eV, in a periodic amorphous cell of about 72 metal atoms, made self-consistent at the one k-point (¼, ¼, ¼). Each run begins with a rough one in PBEsol, which in a charged cell gives a BRMIX warning, as it starts from neutral atoms. Every run is a single point at a structure that r²SCAN relaxed in our DFT code, in a cell that a learned potential had quenched. A defect's structure is a minimum from a search about one site. It needn't be the lowest there, nor its charge the stable one. The cell has one defect for about 100 O, and a uniform background cancels any charge. Its O are matched to the perfect film's by the least movement, which also names any vacant site, and a distance from the defect is from the nearest of that site and its H. r²SCAN and LAK are meta-GGAs, and HSE06 is a screened hybrid. A shift is a core electron's binding energy, as XPS sees it, less its element's mean in the perfect cell. An initial-state shift has no hole, and is that of the depth of r²SCAN's 1s level, for the metals too. A shift with the hole comes from the cost in total energy of taking an electron from one atom's O 1s, In 3d, Ga 2p or Zn 2p shell and out of the cell, while the valence electrons relax, without spin, and the atoms and the other core electrons are held. That cost less the 1s level's depth is set against its mean over eight O, or two atoms of that metal, drawn at random from the perfect cell, and the difference is added to the initial-state shift. A defect's cell is aligned with the perfect one on the levels of the half of the atoms that lie furthest from the defect. The atoms described are any hydroxyl's O, the nearest metal to any H on metal and, where electrons are trapped, the nearby metal or pair of metals whose spheres gain most s electrons in r²SCAN. Beside an H, those must also match the metals that hold the electrons in our DFT code. If that leaves no O or no metal, the most changed one is added, which is that within 4 Å whose 1s level the defect moves most, up or down. In, Ga and Zn count as bonded to O within 2.65, 2.35 and 2.5 Å, and to H within 2.45, 2.2 and 2.25, and H to O within 1.3. An initial-state shift can have the wrong sign beside a defect: in our first 450 or so defects, r²SCAN's hole added 0.4 to 1.0 eV at a hydroxyl, and took 0.3 to 1.0 eV from a metal with trapped electrons, 0.2 ± 0.1 from a hydride's metal and 0.1 ± 0.2 from an O beside a vacancy. Beside a charged defect that was alone, with no free carriers, the shifts would be roughly 0.2 eV higher for each positive charge and lower for each negative one, which can be 100% of them, and that isn't added. The few drawn atoms leave the zero of the shifts with a hole unsure by about 0.04 eV, or 8% of a shift of 0.5 eV. In five defects' cells, a cutoff of 600 eV or four k-points moved r²SCAN's shifts by at most 0.01 eV, or 2% of their mean size. Between gases, such shifts were within about 5% of those of PySCF with all electrons, though each metal had only two or three gases. No larger cell was tried, and no second code has repeated a film. Against hydroxyls' measured O 1s shifts in eight crystalline hydroxides and oxyhydroxides, r²SCAN's were 14% (0.16 eV) off on average, mostly too small, which passes our bar of 25%. LAK's and HSE06's were 12% off. In amorphous InGaZnO₄, ZnGa₂O₄ and ZnAl₂O₄, seven separations of O 1s from a metal's line, less the same in that metal's own oxide, were 92% (0.23 eV) off in r²SCAN, which misses that bar, though the sources themselves scatter by 0.1 to 0.3 eV. The shifts of metal–metal bonds in GaSe and InSe had the right sign and were 33% too small, but are too few for a test. No shift at a vacancy or a hydride was checked. Sites with no such form, which can be most of them, give no value. Two sites that lead to one form count once, and a quantity is over those that have it in all its methods. The methods share their atoms, so they can agree on a difference that is only the sample's scatter."], "members": [{"member": "In:Ga:Zn = 1:3:2, cooled at 10 K/ps", "note": "Over 33 values, with a standard error of about 0.15. In 33, the form is of a sort that in HSE06 is almost never as stable as charge +1, except in Ga-rich films with no In. In 13, the form leaves a lasting rearrangement of the film. In 5, the form is shallow in r²SCAN, and may ionise in a larger cell. In 8, the form lies over another that a wider search found at its site.", "r²SCAN": 0.03}, {"member": "In:Ga:Zn = 1:3:6, cooled at 10 K/ps", "note": "Over 32 values, with a standard error of about 0.18. In 32, the form is of a sort that in HSE06 is almost never as stable as charge +1, except in Ga-rich films with no In. In 4, the form lies over another that a wider search found at its site. In 9, the form is shallow in r²SCAN, and may ionise in a larger cell. In 15, the form leaves a lasting rearrangement of the film.", "r²SCAN": -0.22}]}, {"quantity": "the mean over a film of the change from the perfect film in the number of the cell's O with an initial-state shift of over +0.8 eV at charge −1", "methods_and_checks": ["Plane-wave PAW DFT in VASP 6.6.1, with the potentials In_d, Ga_d_GW, Zn, O and H, at 450 eV, in a periodic amorphous cell of about 72 metal atoms, made self-consistent at the one k-point (¼, ¼, ¼). Each run begins with a rough one in PBEsol, which in a charged cell gives a BRMIX warning, as it starts from neutral atoms. Every run is a single point at a structure that r²SCAN relaxed in our DFT code, in a cell that a learned potential had quenched. A defect's structure is a minimum from a search about one site. It needn't be the lowest there, nor its charge the stable one. The cell has one defect for about 100 O, and a uniform background cancels any charge. Its O are matched to the perfect film's by the least movement, which also names any vacant site, and a distance from the defect is from the nearest of that site and its H. r²SCAN and LAK are meta-GGAs, and HSE06 is a screened hybrid. A shift is a core electron's binding energy, as XPS sees it, less its element's mean in the perfect cell. An initial-state shift has no hole, and is that of the depth of r²SCAN's 1s level, for the metals too. A shift with the hole comes from the cost in total energy of taking an electron from one atom's O 1s, In 3d, Ga 2p or Zn 2p shell and out of the cell, while the valence electrons relax, without spin, and the atoms and the other core electrons are held. That cost less the 1s level's depth is set against its mean over eight O, or two atoms of that metal, drawn at random from the perfect cell, and the difference is added to the initial-state shift. A defect's cell is aligned with the perfect one on the levels of the half of the atoms that lie furthest from the defect. The atoms described are any hydroxyl's O, the nearest metal to any H on metal and, where electrons are trapped, the nearby metal or pair of metals whose spheres gain most s electrons in r²SCAN. Beside an H, those must also match the metals that hold the electrons in our DFT code. If that leaves no O or no metal, the most changed one is added, which is that within 4 Å whose 1s level the defect moves most, up or down. In, Ga and Zn count as bonded to O within 2.65, 2.35 and 2.5 Å, and to H within 2.45, 2.2 and 2.25, and H to O within 1.3. An initial-state shift can have the wrong sign beside a defect: in our first 450 or so defects, r²SCAN's hole added 0.4 to 1.0 eV at a hydroxyl, and took 0.3 to 1.0 eV from a metal with trapped electrons, 0.2 ± 0.1 from a hydride's metal and 0.1 ± 0.2 from an O beside a vacancy. Beside a charged defect that was alone, with no free carriers, the shifts would be roughly 0.2 eV higher for each positive charge and lower for each negative one, which can be 100% of them, and that isn't added. The few drawn atoms leave the zero of the shifts with a hole unsure by about 0.04 eV, or 8% of a shift of 0.5 eV. In five defects' cells, a cutoff of 600 eV or four k-points moved r²SCAN's shifts by at most 0.01 eV, or 2% of their mean size. Between gases, such shifts were within about 5% of those of PySCF with all electrons, though each metal had only two or three gases. No larger cell was tried, and no second code has repeated a film. Against hydroxyls' measured O 1s shifts in eight crystalline hydroxides and oxyhydroxides, r²SCAN's were 14% (0.16 eV) off on average, mostly too small, which passes our bar of 25%. LAK's and HSE06's were 12% off. In amorphous InGaZnO₄, ZnGa₂O₄ and ZnAl₂O₄, seven separations of O 1s from a metal's line, less the same in that metal's own oxide, were 92% (0.23 eV) off in r²SCAN, which misses that bar, though the sources themselves scatter by 0.1 to 0.3 eV. The shifts of metal–metal bonds in GaSe and InSe had the right sign and were 33% too small, but are too few for a test. No shift at a vacancy or a hydride was checked. Sites with no such form, which can be most of them, give no value. Two sites that lead to one form count once, and a quantity is over those that have it in all its methods. The methods share their atoms, so they can agree on a difference that is only the sample's scatter."], "members": [{"member": "In:Ga:Zn = 1:3:2, cooled at 10 K/ps", "note": "Over 31 values, with a standard error of about 0.13. In 31, the form is of a sort that usually isn't the lowest at this charge. In 1, the form relaxes to another structure in HSE06. In 8, the form leaves a lasting rearrangement of the film. In 1, the form lies over another that a wider search found at its site.", "r²SCAN": -0.03}, {"member": "In:Ga:Zn = 1:3:6, cooled at 10 K/ps", "note": "Over 32 values, with a standard error of about 0.13. In 32, the form is of a sort that usually isn't the lowest at this charge. In 10, the form leaves a lasting rearrangement of the film.", "r²SCAN": -0.06}]}]}